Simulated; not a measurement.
{"fragment": "CH3CHCH", "formula": "C3H5", "face": "D0₂₃-ZrAl₃(110)", "about": "Part of a network of reactions for the thermal atomic layer deposition of ZrAl3 on itself. The slab was cut from the crystal at rev-vdW-DF2's lattice (a = 4.007, c = 17.296 Å), and is 8.6 Å thick, with its lowest 57% of atoms held and Al outermost. In rev-vdW-DF2 it had the lowest surface energy of 26 endings of 5 low-index faces that aren't polar, each in its smallest cell, at chemical potentials midway between those of the film's equilibria with its two neighbouring solids. In rev-vdW-DF2's tests of this slab with Cl, CO and an adatom, a finer k-mesh than the energies' moved an energy of adsorption by up to 0.03 eV (1.9%), a wider cell (where the site was the same) by 0.01 eV (0.7%), and more held layers by 0.05 eV (3.6%), where the percentages are of those energies' mean size. The film is taken to be this form of the crystal, though it may grow in another, or be amorphous.", "method": "Plane-wave PAW DFT. rev-vdW-DF2 made the structures and vibrations, from starts that learned potentials proposed, and r²SCAN+rVV10, optB88-vdW and RPBE are single points on those structures. optB88-vdW is close kin to rev-vdW-DF2, so their agreement shows little, and RPBE has no dispersion, so it binds large fragments too weakly. A star marks what is adsorbed. Each fragment is alone in its cell on a clean face, where a film that grows is crowded and rough. Energies are electronic, with no zero-point energy unless they say so. The slab is Al66Zr18, with its lowest 48 atoms held, in a cell of 1.47 nm² by 25 Å, with a dipole correction. Its k-mesh is 2×2 shifted for structures and 3×3 shifted for energies, which are extrapolated from a Gaussian smearing of 0.2 eV. Each energy had a search for lower electronic states. rev-vdW-DF2's also tested for a magnet, and the other methods have spin only where it found one. Free molecules and solids were relaxed in rev-vdW-DF2 too, in cells and meshes of their own, and each method has one cutoff for them and the slab. Atoms count as bonded within 1.22 times the sum of their covalent radii plus 0.1 Å, and hollows of different stacking aren't told apart. Wavenumbers are with the slab held still, so by the reduced mass the stretch of a bond to one of its atoms is too low, by up to about half where that atom is much the lighter.", "search": "The learned potential PET-MAD relaxed 112 starts, which were made by docking it at random sites. It then tried 64 changes to the lowest. Another learned potential relaxed 144 more starts. DFT relaxed 5 of the proposed structures.", "known_errors": ["Against 9 binding energies of H, O and small molecules on Ru, Rh and Ir, derived from measurements, the mean absolute error was 0.33 eV (29% of the mean size) in rev-vdW-DF2, 0.49 (43%) in r²SCAN+rVV10, 0.33 (29%) in optB88-vdW and 0.29 (25%) in RPBE. In rev-vdW-DF2, all of them were too strong. RPBE's error is mostly that of NH₃ and two alkanes, which it binds too weakly or not at all. In rev-vdW-DF2, 7 differences between them of over 0.2 eV (0.61 on average) were 25% off, and 100% had the right sign. So rev-vdW-DF2 missed our pass mark (0.2 eV and 25%, with differences under 50% off and 85% right in sign). Trends between faces are barely tested. No measured case had a halogen, a precursor or a large ligand, or was on Mo or a compound.", "A random 75 early fragments were searched again, about three times as hard and from another seed. In rev-vdW-DF2 that found a state over 0.1 eV lower (3% of a mean formation energy) in 6 of them, by at most 0.8 eV. The larger ones among them had had about 50 to 65 starts on PET-MAD, where later ones have 112."], "formation_energy_eV": {"reaction": "3 CH4(g) → CH3CHCH* + 3.5 H2(g)", "rev-vdW-DF2": 2.27, "r²SCAN+rVV10": 2.54, "optB88-vdW": 2.22, "RPBE": 3.01, "range": "0.79 eV, 31% of their mean size (0.32 eV without RPBE)", "signs": "agree"}, "in_rev-vdW-DF2": {"bonded": "C to 2 Al; C to 1 Al", "bonds_to_the_slab_Å": {"C1–Al(s)": [2.03, 2.21], "C3–Al(s)": [2.43]}, "own_bonds_Å": {"C1–H2": 1.1, "C1–C3": 1.38, "C3–H4": 1.1, "C3–C5": 1.5, "C5–H6": 1.1, "C5–H7": 1.1, "C5–H8": 1.1}, "bader_charge_e": -0.99, "bader_charges_e": {"C1": -0.95, "H2": 0.02, "C3": -0.16, "H4": 0.03, "C5": 0.02, "H6": 0.02, "H7": 0.02, "H8": 0.01}, "work_function_eV": {"clean": 4.21, "with_it": 3.87}, "largest_move_of_a_slab_atom_Å": 0.12, "wavenumbers_cm-1": "56 80 142 194 244 256 319 572 704 896 940 997 1037 1182 1262 1348 1411 1424 1479 2926 2955 2977 2993 3021", "poses_and_their_eV_above_it_on_the_structures_mesh": [["C to 2 Al; C to 1 Al", 0.0], ["C to 2 Al; C to 1 Al", 0.12], ["C to 2 Al and 1 Zr; C to 1 Al and 1 Zr", 0.32], ["C to 2 Al and 1 Zr; C to 1 Al and 1 Zr", 0.36], ["C to 2 Al and 1 Zr; H to 1 Zr; C to 1 Al", 0.37]], "structure_Å": "C1 0.00 0.00 1.55; H2 0.80 -0.63 1.98; C3 -0.19 1.22 2.18; H4 -1.02 1.85 1.85; C5 0.56 1.70 3.38; H6 0.83 2.77 3.28; H7 -0.08 1.62 4.27; H8 1.47 1.11 3.56; Al(s) -1.12 -0.84 0.09; Al(s) 0.94 1.30 0.03"}, "run_times": ["a search for a fragment's poses with the learned potential PET-MAD (92 atoms): 514 s on 16 vCPUs (Intel Xeon).", "relaxations with a learned potential, and not DFT (92 atoms): 28 s on one shared H100.", "rev-vdW-DF2 relaxation of a slab, 6 runs (84 to 92 atoms): 34 to 218 s each on 16 vCPUs (AMD EPYC, Intel Xeon).", "rev-vdW-DF2 single point on a slab, with a search for lower electronic states, 3 runs (84 to 92 atoms): 63 to 272 s each on 16 vCPUs (AMD EPYC, Intel Xeon).", "r²SCAN+rVV10 single point on a slab, with a search for lower electronic states, 2 runs (84 to 92 atoms): 99 to 251 s each on 16 vCPUs (AMD EPYC, Intel Xeon).", "optB88-vdW single point on a slab, with a search for lower electronic states, 2 runs (84 to 92 atoms): 56 to 70 s each on 16 vCPUs (AMD EPYC).", "RPBE single point on a slab, with a search for lower electronic states, 2 runs (84 to 92 atoms): 21 to 31 s each on 16 vCPUs (AMD EPYC).", "rev-vdW-DF2 force constants of an adsorbate by finite differences in the DFT code, 2 runs (92 atoms): 390 to 719 s each on 16 vCPUs (Intel Xeon)."]}